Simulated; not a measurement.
{"formula": "Au3Bi", "space_group": "R-3m", "property": "Mössbauer parameters", "of": {"nucleus": "197Au"}, "method": {"name": "r²SCAN", "program": "dft", "known_error": "Those of linear gold(I) were 11 to 38% too small, and those of square-planar gold(III) up to 1.9 mm/s off, most of all where the measured one is near zero."}, "notes": ["Spin–orbit coupling is left out, which can move the gradients at and beside Au and Bi. In our tests it moved some heavy elements' by next to nothing, and Bi's in Bi₂Se₃ by over half."], "structure": {"cell": {"a": 5.704, "c": 26.973}, "sites": [["Au", "3a", 0, 0, 0], ["Au", "6c", 0, 0, 0.1664], ["Au", "18h", 0.1647, 0.8353, 0.7491], ["Bi", "3b", 0, 0, 0.5], ["Bi", "6c", 0, 0, 0.3549]], "relaxed_in": "r²SCAN", "starting_structure": "a calculated one from the Alexandria database"}, "values": {"sites": {"Au1": {"isomer_shift_mm_per_s": null, "quadrupole_splitting_mm_per_s": -2.83, "Vzz_1e21_V_per_m2": -26.6, "asymmetry": 0, "Vzz_axis": "along c"}, "Au2": {"isomer_shift_mm_per_s": null, "quadrupole_splitting_mm_per_s": -2.06, "Vzz_1e21_V_per_m2": -19.5, "asymmetry": 0, "Vzz_axis": "along c"}, "Au3": {"isomer_shift_mm_per_s": null, "quadrupole_splitting_mm_per_s": -2.43, "Vzz_1e21_V_per_m2": -22.4, "asymmetry": 0.38, "Vzz_axis": "at 42° to its shortest bond (to Au)"}}}, "ground_state": {"method": "r²SCAN", "program": "dft", "energy_above_hull_meV_per_atom": 57, "magnetic_order": "none"}, "notes_on_the_results": {"notes": ["The parameters are for atoms at rest. Velocities are for the γ ray of 77.3 keV. The splitting has the sign of eQVzz, for the ground level's tabulated quadrupole moment Q of +547 mb (Stone, IAEA, INDC(NDS)-0833, 2021). A site's number counts its element's sites in the structure's order.", "At Au1 the isomer shift comes out as +0.68 mm/s.", "At Au2 the isomer shift comes out as +0.20 mm/s.", "At Au3 the isomer shift comes out as +0.29 mm/s.", "By Löwdin's projections in the DFT code, Au1's d orbitals hold 9.75 electrons, and dxy + dx²−y² − (dxz + dyz)/2 − dz² is +0.02, with z along the axis of Vzz; Au2's d orbitals hold 9.76 electrons, and dxy + dx²−y² − (dxz + dyz)/2 − dz² is +0.02, with z along the axis of Vzz; Au3's d orbitals hold 9.75 electrons, and dxy + dx²−y² − (dxz + dyz)/2 − dz² is +0.02, with z along the axis of Vzz. These counts move charge from anions to cations, so they compare only between sites with like neighbours, and to about 0.03 electron. A positive imbalance makes Vzz more positive, but uneven p orbitals, which aren't counted, often outweigh it.", "The isomer shift is against a source in Pt, from the density at the nucleus by a straight line that is fitted to the measured shifts of 12 sites. It misses those by nearly a fifth of their range, so the shift isn't given as a value."]}, "run_times": {"this_property": ["r²SCAN single point with electric field gradients (12 atoms, 864 k-points): 41 s on 4 vCPUs (Intel Xeon).", "r²SCAN single point with electric field gradients on a coarser k-mesh as a check (12 atoms, 392 k-points): 32 s on 4 vCPUs (Intel Xeon).", "r²SCAN single point (12 atoms, 392 k-points): 40 s on 4 vCPUs (Intel Xeon).", "Together these used 7.5 vCPU-minutes."]}}